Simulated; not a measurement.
{"formula": "Hf2TiNi2Pt2As4", "space_group": "Pm", "property": "orbital make-up of the electronic states", "method": {"name": "r²SCAN, with Löwdin's projections of the states", "program": "our DFT code", "known_error": "In our tests on 61 crystals, our DFT code and VASP agreed within 0.05 eV on a centre and 1 point on a share nine times in ten, but another choice of orbitals often changes a share by 10 to 60% of itself, and typically moves a centre by 0.1 eV, or by 0.3 for an early metal's d and 0.7 for a metal's p."}, "notes": ["Our DFT code projects the states on free atoms' orbitals, made orthogonal by Löwdin's method, and our own script averages over energy, so counts and shares are approximate.", "A shell's centre is the mean energy of the middle 80% of its filled states, over all its element's atoms, and its marks are the means around their 10% and 90% points. Its count includes its share of the bonds, so a formally empty shell has one too.", "Energies are from the Fermi level, and states are counted down to −12 eV, or −17 for Hf 5d, Ti 3d, As 4s and As 4p. A shell may have gaps between its marks, so its centre is a mean and needn't be a level. Weight in a distant band can pull a mark far out, and the centre too.", "Densities of states are of both spins, and are converged to about 5%, except beside narrow peaks and in dips. Those at the Fermi level are averaged over about 0.1 eV, so beside a steep edge they take in its tail.", "The rest of the states lies in shells that aren't named, such as most elements' outer s, or in no orbital, as between the atoms. Most metals' empty p shells aren't projected on, so their neighbours' counts and shares take in part of that weight.", "These states are calculated without spin–orbit coupling, which would split Hf 5d and Pt 5d."], "values": {"filled_shells": {"Hf 5d": {"electrons_per_atom": 3.1, "centre_eV": -3.52, "lower_mark_eV": null, "upper_mark_eV": -0.8}, "Ti 3d": {"electrons_per_atom": 3.0, "centre_eV": -2.3, "lower_mark_eV": -6.5, "upper_mark_eV": -0.5}, "Ni 3d": {"electrons_per_atom": 8.9, "centre_eV": -2.43, "lower_mark_eV": -4.3, "upper_mark_eV": -1.1}, "Pt 5d": {"electrons_per_atom": 8.8, "centre_eV": -4.19, "lower_mark_eV": -6.1, "upper_mark_eV": -1.9}, "As 4s": {"electrons_per_atom": 1.6, "centre_eV": -12.31, "lower_mark_eV": -13.4, "upper_mark_eV": -7.1}, "As 4p": {"electrons_per_atom": 3.8, "centre_eV": -4.59, "lower_mark_eV": -7.0, "upper_mark_eV": -1.4}}, "states_at_the_fermi_level_per_eV_per_atom": 0.25, "mean_states_per_eV_per_atom_in_ranges_from_the_fermi_level": {"−1.5 to 0 eV": 0.55, "−0.3 to 0 eV": 0.23, "0 to 0.3 eV": 0.33, "0 to 1.5 eV": 0.57}, "shares_at_the_fermi_level_percent": {"Ni 3d": 25, "Ti 3d": 23, "Hf 5d": 20, "As 4p": 15, "Pt 5d": 9, "As 4s": 2, "the rest": 6}, "states_at_the_fermi_level_per_eV_per_atom_of_its_element": {"Hf 5d": 0.28, "Ti 3d": 0.64, "Ni 3d": 0.34, "Pt 5d": 0.12, "As 4s": 0.011, "As 4p": 0.11}}, "structure": {"cell": {"a": 6.411, "b": 3.828, "c": 7.388, "beta": 90.36}, "sites": [["Hf", "1a", 0, 0, 0], ["Hf", "1b", 0.0741, 0.5, 0.3773], ["Ti", "1a", 0.5151, 0, 0.8782], ["Ni", "1a", 0.9087, 0, 0.6368], ["Ni", "1b", 0.1473, 0.5, 0.7402], ["Pt", "1a", 0.3713, 0, 0.2704], ["Pt", "1b", 0.7134, 0.5, 0.124], ["As", "1a", 0.2918, 0, 0.597], ["As", "1a", 0.7632, 0, 0.3443], ["As", "1b", 0.2983, 0.5, 0.0353], ["As", "1b", 0.7721, 0.5, 0.7763]], "relaxed_in": "r²SCAN", "starting_structure": "a calculated one from the Open Quantum Materials Database"}, "ground_state": {"method": "r²SCAN", "program": "our DFT code", "energy_above_hull_meV_per_atom": 72, "magnetic_order": "none"}, "notes_on_the_results": {"notes": ["Part of Hf 5d lies far down, among the s bands, which pull its lower mark down to −8.7 eV, so that isn't given as a value.", "Within 1.5 eV of the Fermi level the density of states, per eV and atom and averaged over about 0.1 eV, is highest (0.87) at +1.25 eV. Within 1.5 eV of the Fermi level it is lowest (0.22) at −0.25 eV."]}, "run_times": {"this_property": ["Our DFT code, r²SCAN single point with density of states (11 atoms, 270 k-points, 1,530-point k-mesh for the density of states): 80 s on 16 vCPUs (AMD EPYC)."]}}